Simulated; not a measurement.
{"formula": "C10H5BrF6O3S", "space_group": "P-1", "property": "spin–orbit splittings at the band edges", "method": {"name": "r²SCAN with spin–orbit coupling", "program": "dft", "known_error": "In our tests on 11 semiconductors with no atom heavier than tellurium, r²SCAN's split-off energies were typically 5% under the measured ones (in Carrier and Wei, arXiv:cond-mat/0403409), while its gaps are usually too narrow, and its spin splittings have had only one test against measurement (Sakano et al., arXiv:1205.3005)."}, "notes": ["The bands, and so the gap, were made self-consistent with spin–orbit coupling, with no atom moved.", "The crystal has an inversion, which with time reversal keeps every level twofold, so no band's spins are split.", "Coordinates of k are in the reciprocal axes of the conventional cell.", "The remaining notes are on the crystal's structure and ground state.", "In a crystal of molecules, the gap in r²SCAN+rVV10 was typically 35 to 45% narrower than by G₀W₀ in our tests."], "values": {"r²SCAN_gap_without_the_coupling_eV": 3.22, "r²SCAN_gap_with_the_coupling_eV": 3.21, "valence_top_at": "zone-boundary point k = (0, 0.5, −0.5)", "conduction_bottom_at": "Γ", "valence_spin_splitting_meV": 0, "valence_spin_splitting_coefficient_α_eV_Å": 0, "conduction_spin_splitting_meV": 0, "conduction_spin_splitting_coefficient_α_eV_Å": 0}, "structure": {"cell": {"a": 7.558, "b": 7.813, "c": 10.796, "alpha": 99.06, "beta": 95.08, "gamma": 101.4}, "sites": [["C", "2i", 0.0446, 0.1712, 0.4151], ["C", "2i", 0.0381, 0.6755, 0.3908], ["C", "2i", 0.0768, 0.7499, 0.5198], ["C", "2i", 0.129, 0.3131, 0.672], ["C", "2i", 0.162, 0.5786, 0.3294], ["C", "2i", 0.2095, 0.1637, 0.4796], ["C", "2i", 0.1958, 0.564, 0.2097], ["C", "2i", 0.2511, 0.2334, 0.608], ["C", "2i", 0.2533, 0.8323, 0.958], ["C", "2i", 0.321, 0.4546, 0.1539], ["H", "2i", -0.0095, 0.8864, 0.6841], ["H", "2i", 0.1641, 0.3714, 0.7711], ["H", "2i", 0.2355, 0.5079, 0.3875], ["H", "2i", 0.3041, 0.1005, 0.4292], ["H", "2i", 0.3788, 0.2253, 0.6584], ["O", "2i", 0.0435, 0.9404, 0.1241], ["O", "2i", 0.1165, 0.6475, 0.1211], ["O", "2i", 0.3558, 0.92, 0.2086], ["S", "2i", 0.1935, 0.8559, 0.1223], ["Br", "2i", 0.3069, 0.7547, 0.6082], ["F", "2i", 0.1064, 0.7495, 0.8787], ["F", "2i", 0.2475, 0.3587, 0.0402], ["F", "2i", 0.3138, 0.9927, 0.9336], ["F", "2i", 0.3605, 0.3425, 0.2289], ["F", "2i", 0.381, 0.7385, 0.9468], ["F", "2i", 0.4794, 0.5577, 0.1367]], "relaxed_in": "r²SCAN+rVV10", "starting_structure": "a measured one from the Crystallography Open Database"}, "ground_state": {"method": "r²SCAN+rVV10", "program": "dft", "energy_above_hull_meV_per_atom": 299, "magnetic_order": "none"}, "notes_on_the_results": {"notes": ["Without the coupling, neither edge is a threefold level that lies clear of the other bands, so no split-off energy is given.", "The remaining notes are on the crystal's structure and ground state.", "Its volume ends 11% smaller and its cell's b ends 7% shorter than in the measured structure from which it began. The calculation leaves out thermal and zero-point expansion."]}, "run_times": {"this_property": ["r²SCAN single point, 2 runs (52 atoms): 16 s (18 k-points) and 52 s (75 k-points) on 16 vCPUs (Intel Xeon).", "r²SCAN single point with band energies, 2 runs (52 atoms, 18 k-points): 26 s (bands at 59 k-points) and 53 s (bands at 88 k-points) on 16 vCPUs (Intel Xeon).", "r²SCAN+SOC single point with band energies (52 atoms, 18 k-points, with a search for the band edges over many further k-points): 85 s on 16 vCPUs (Intel Xeon).", "Together these used 62 vCPU-minutes."]}}